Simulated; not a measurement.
{"formula": "Y6WO12", "space_group": "R-3", "property": "band gap under pressure", "method": {"name": "r²SCAN, from cells of slightly less and more volume with the shape and atoms relaxed, at 0 K", "program": "dft", "known_error": "In our tests of r²SCAN on nine mostly stiff crystals without moments, the gap's dE/d ln V was on average 1.0 eV from the measured one and its dE/dP 7 meV per GPa, though a soft crystal's error per GPa can be many times that."}, "notes": ["The slopes leave out spin–orbit coupling, which can change them.", "The remaining notes are on the crystal's structure and ground state.", "In a wide-gap oxide of Ti, V, Nb, Ta, Mo or W, the gap in r²SCAN is typically 0 to 15% below the measured edge of absorption, by our tests."], "structure": {"cell": {"a": 9.762, "c": 9.323}, "sites": [["Y", "18f", 0.0419, 0.2546, 0.6439], ["W", "3a", 0, 0, 0], ["O", "18f", 0.0318, 0.2234, 0.4002], ["O", "18f", 0.0377, 0.1825, 0.8878]], "relaxed_in": "r²SCAN", "starting_structure": "a measured one from the Crystallography Open Database"}, "values": {"gap_slope_with_pressure_meV_per_GPa": -12.1, "gap_slope_with_log_volume_eV": 1.89, "least_direct_gap_slope_with_log_volume_eV": 2.0, "hydrostatic_bulk_modulus_GPa": 156}, "ground_state": {"method": "r²SCAN", "program": "dft", "energy_above_hull_meV_per_atom": 0, "band_gap_eV": 3.49, "band_gap_with_spin_orbit_eV": 3.39, "magnetic_order": "none"}, "notes_on_the_results": {"notes": ["With 2% less and more volume (steps of 0.02 in ln V), and the shape and atoms relaxed, the pressure changes by +3.26 and −2.98 GPa, which is a bulk modulus of 156 GPa. Each 1% of volume changes a by 0.34% and c by 0.33%.", "The r²SCAN gap changes by −35 meV when squeezed and by +40 meV when stretched, so dE/d ln V is 1.89 eV and dE/dP is −12.1 meV per GPa.", "The least direct gap changes by −37 meV when squeezed and by +43 meV when stretched, so its dE/d ln V is 2.00 eV and its dE/dP is −12.8 meV per GPa."]}, "run_times": {"this_property": ["r²SCAN relaxation in a fixed cell, 5 runs (19 atoms, 160 k-points): from 12 s (3 steps) to 39 s (6 steps) on 16 vCPUs, summing to 1.7 min.", "r²SCAN single point with band energies, 3 runs (19 atoms, 54 k-points, bands at 43 k-points): 4 to 13 s each on 16 vCPUs, summing to 21 s.", "Together these used 33 vCPU-minutes."]}}